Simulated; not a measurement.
{"formula": "BaAu3As", "space_group": "I4mm", "property": "Bader charges", "method": {"name": "r²SCAN, with Bader's analysis of the density", "program": "our DFT code", "known_error": "In our tests on over 100 crystals, our DFT code's and VASP's mean charges of an element differed by 0.01 e in the median, and by about 0.3 e at most, in perchlorates, where our DFT code's match a calculation with all the electrons."}, "notes": ["Sites are numbered by element in the order of the structure's list, and are given only where an element's atoms differ by 0.05 e or more.", "A Bader charge is not an oxidation state: in a salt it's usually smaller, and in an alloy it also counts how the atoms share the space.", "Our own script averages the atoms' charges, and gives any maximum of the density on a bond between two like atoms of a non-metal or metalloid to those atoms.", "Electrons between the atoms, as in an electride, count as an atom's unless the density has a maximum there.", "The values leave out spin–orbit coupling."], "structure": {"cell": {"a": 4.72, "c": 10.591}, "sites": [["Ba", "2a", 0, 0, 0], ["Au", "2a", 0, 0, 0.3914], ["Au", "4b", 0, 0.5, 0.2437], ["As", "2a", 0, 0, 0.6352]], "relaxed_in": "r²SCAN", "starting_structure": "a calculated one from the Alexandria database"}, "values": {"mean_charges_e": {"Ba": 1.41, "Au": -0.42, "As": -0.15}, "charges_of_unlike_sites_e": {"Au1": -0.5, "Au2": -0.38}, "mean_basin_volumes_Å3": {"Ba": 25.4, "Au": 24.1, "As": 20.3}}, "ground_state": {"method": "r²SCAN", "program": "our DFT code", "energy_above_hull_meV_per_atom": 62, "magnetic_order": "none"}, "run_times": {"this_property": ["Our DFT code, r²SCAN single point with Bader charges (5 atoms, 864 k-points): 27 s on 4 vCPUs (AMD EPYC)."]}}